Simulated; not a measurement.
{"material": "amorphous Ta₀.₇Sc₀.₃O₂.₂ on GaN", "family": "amorphous insulators on GaN and silicon carbide", "design": {"channel": "GaN", "host": "Ta", "guest": "Sc", "share": 0.3, "nitrogen": 0}, "what": "one periodic stack of amorphous Ta₀.₇Sc₀.₃O₂.₂ and GaN(0001), with two interfaces", "formula": "Ga120Sc10Ta24H18N120O84", "method": "Quenched from the melt with the learned potential PET-MAD, and partly relaxed in r²SCAN with the channel's inner planes held. The barriers use this stack's line-up, HSE06 edges for the channel, and dielectric-dependent PBE0 edges for the vibrating glass. The channel is two mirrored halves, whose backs are capped with hydrogen and face each other across a gap.", "check_against_measurements": {"summary": "Barriers for holes were compared with 18 photoemission values from three groups, mostly of simple oxides on GaN. A change of insulator within one group's values was 0.63 eV off, against 1.03 eV for predicting no change, but among the metal oxides alone it was hardly better than predicting no change. Barriers for electrons failed the same check (1.6 eV off, no better than no change), and oxynitrides, the interface's own dipole and the other properties are unchecked.", "properties": {"barrier for holes": {"bar": "missed, with an error in a change of 0.63 eV, where 0.5 was allowed and predicting no change gives 1.03", "least_change_taken_as_resolved": "0.65 eV"}}, "failed": {"barrier for electrons": "an error in a change of 1.63 eV, against a bar of 0.50 and 1.60 for predicting no change"}}, "known_limit": "Against 12 measured cases on GaN and SiC, ten of this method's conduction edges were within about 0.8 eV, as often high as low. MgO's was about 3 eV too low, and that of an oxide of Al and Ti 1.5 eV too high. So a change in the barrier for electrons between insulators was no better than predicting none.", "caveats": ["By our own rule, a cell is partly crystallised if its cations' strongest Bragg peak is over half a perfect crystal's. Glassy ones have 0.15 to 0.4 of it, and some lie between.", "The hybrid's gaps of these glasses can miss those of real films by about 2 eV either way. Silica's is 9.9 eV against a measured 8.9 (Afanas'ev and Stesmans, 2000), and MgO's barriers on GaN are 2.3 eV for holes and 0.1 for electrons, against a measured 1.2 and 2.8 (Supardan and colleagues, 2019)."], "against_photoemission": "This very pair wasn't compared. In the check's Ta₂O₅ on GaN, the insulator's conduction edge over the channel's valence edge is 0.78 eV above one group's measured value, and the barrier for holes is 0.44 eV above one group's measured value. This design may miss by another amount.", "quench_ps": 13.8, "partly_crystallised": false, "strongest_bragg_peak_of_the_cations": 0.196, "barriers_ev": {"electrons": 1.381, "holes": 1.294}, "r2scan_gap_at_one_k_point_ev": 2.212, "largest_force_left_ev_angstrom": 0.032, "structure_from_learned_potential": {"lattice_angstrom": [[9.567, 5.524, 0.0], [-9.567, 5.524, 0.0], [0.0, 0.0, 49.004]], "sites_fractional": [["Ga", 0.9995, 0.4957, 0.5704], ["Ga", 0.1659, 0.8323, 0.5716], ["Ga", 0.0032, 0.0026, 0.5719], ["Ga", 0.1661, 0.333, 0.5732], ["Ga", 0.3306, 0.6636, 0.5731], ["Ga", 0.3318, 0.1647, 0.5725], ["Ga", 0.5051, 0.5, 0.5745], ["Ga", 0.6612, 0.8254, 0.573], ["Ga", 0.4979, 0.9997, 0.5716], ["Ga", 0.668, 0.3308, 0.5739], ["Ga", 0.8344, 0.665, 0.5736], ["Ga", 0.8288, 0.1627, 0.5718], ["N", 0.1664, 0.6648, 0.5591], ["N", 0.332, 0.9989, 0.5584], ["N", 0.1685, 0.1699, 0.5589], ["N", 0.3361, 0.4992, 0.5606], ["N", 0.4968, 0.8304, 0.5603], ["N", 0.5016, 0.3318, 0.5607], ["N", 0.6689, 0.6652, 0.5593], ["N", 0.8293, 0.9944, 0.5598], ["N", 0.6641, 0.1652, 0.5587], ["N", 0.833, 0.4982, 0.5595], ["N", 0.9988, 0.8325, 0.5597], ["N", 0.9982, 0.3275, 0.5591], ["Ga", 0.1673, 0.6669, 0.5194], ["Ga", 0.3333, 0.0003, 0.5193], ["Ga", 0.1672, 0.1674, 0.5195], ["Ga", 0.3343, 0.4998, 0.5203], ["Ga", 0.4998, 0.8329, 0.5199], ["Ga", 0.5005, 0.3333, 0.5204], ["Ga", 0.667, 0.6664, 0.5199], ["Ga", 0.8325, 0.9988, 0.5199], ["Ga", 0.6664, 0.167, 0.5194], ["Ga", 0.8326, 0.4997, 0.5197], ["Ga", 0.9994, 0.8329, 0.5198], ["Ga", 0.9999, 0.3319, 0.5194], ["N", 0.0, 0.5, 0.5065], ["N", 0.1667, 0.8333, 0.5065], ["N", 0.0, 0.0, 0.5065], ["N", 0.1667, 0.3333, 0.5065], ["N", 0.3333, 0.6667, 0.5065], ["N", 0.3333, 0.1667, 0.5065], ["N", 0.5, 0.5, 0.5065], ["N", 0.6667, 0.8333, 0.5065], ["N", 0.5, 0.0, 0.5065], ["N", 0.6667, 0.3333, 0.5065], ["N", 0.8333, 0.6667, 0.5065], ["N", 0.8333, 0.1667, 0.5065], ["Ga", 0.0, 0.5, 0.4666], ["Ga", 0.1667, 0.8333, 0.4666], ["Ga", 0.0, 0.0, 0.4666], ["Ga", 0.1667, 0.3333, 0.4666], ["Ga", 0.3333, 0.6667, 0.4666], ["Ga", 0.3333, 0.1667, 0.4666], ["Ga", 0.5, 0.5, 0.4666], ["Ga", 0.6667, 0.8333, 0.4666], ["Ga", 0.5, 0.0, 0.4666], ["Ga", 0.6667, 0.3333, 0.4666], ["Ga", 0.8333, 0.6667, 0.4666], ["Ga", 0.8333, 0.1667, 0.4666], ["N", 0.1667, 0.6667, 0.4535], ["N", 0.3333, 1.0, 0.4535], ["N", 0.1667, 0.1667, 0.4535], ["N", 0.3333, 0.5, 0.4535], ["N", 0.5, 0.8333, 0.4535], ["N", 0.5, 0.3333, 0.4535], ["N", 0.6667, 0.6667, 0.4535], ["N", 0.8333, 1.0, 0.4535], ["N", 0.6667, 0.1667, 0.4535], ["N", 0.8333, 0.5, 0.4535], ["N", 0.0, 0.8333, 0.4535], ["N", 1.0, 0.3333, 0.4535], ["Ga", 0.1667, 0.6667, 0.4136], ["Ga", 0.3333, 1.0, 0.4136], ["Ga", 0.1667, 0.1667, 0.4136], ["Ga", 0.3333, 0.5, 0.4136], ["Ga", 0.5, 0.8333, 0.4136], ["Ga", 0.5, 0.3333, 0.4136], ["Ga", 0.6667, 0.6667, 0.4136], ["Ga", 0.8333, 1.0, 0.4136], ["Ga", 0.6667, 0.1667, 0.4136], ["Ga", 0.8333, 0.5, 0.4136], ["Ga", 0.0, 0.8333, 0.4136], ["Ga", 1.0, 0.3333, 0.4136], ["N", 0.0, 0.5, 0.4005], ["N", 0.1667, 0.8333, 0.4005], ["N", 0.0, 0.0, 0.4005], ["N", 0.1667, 0.3333, 0.4005], ["N", 0.3333, 0.6667, 0.4005], ["N", 0.3333, 0.1667, 0.4005], ["N", 0.5, 0.5, 0.4005], ["N", 0.6667, 0.8333, 0.4005], ["N", 0.5, 0.0, 0.4005], ["N", 0.6667, 0.3333, 0.4005], ["N", 0.8333, 0.6667, 0.4005], ["N", 0.8333, 0.1667, 0.4005], ["Ga", 0.0, 0.5, 0.3606], ["Ga", 0.1667, 0.8333, 0.3606], ["Ga", 0.0, 0.0, 0.3606], ["Ga", 0.1667, 0.3333, 0.3606], ["Ga", 0.3333, 0.6667, 0.3606], ["Ga", 0.3333, 0.1667, 0.3606], ["Ga", 0.5, 0.5, 0.3606], ["Ga", 0.6667, 0.8333, 0.3606], ["Ga", 0.5, 0.0, 0.3606], ["Ga", 0.6667, 0.3333, 0.3606], ["Ga", 0.8333, 0.6667, 0.3606], ["Ga", 0.8333, 0.1667, 0.3606], ["N", 0.1667, 0.6667, 0.3475], ["N", 0.3333, 1.0, 0.3475], ["N", 0.1667, 0.1667, 0.3475], ["N", 0.3333, 0.5, 0.3475], ["N", 0.5, 0.8333, 0.3475], ["N", 0.5, 0.3333, 0.3475], ["N", 0.6667, 0.6667, 0.3475], ["N", 0.8333, 1.0, 0.3475], ["N", 0.6667, 0.1667, 0.3475], ["N", 0.8333, 0.5, 0.3475], ["N", 0.0, 0.8333, 0.3475], ["N", 1.0, 0.3333, 0.3475], ["H", 0.3333, 1.0, 0.3267], ["H", 0.1667, 0.1667, 0.3267], ["H", 0.3333, 0.5, 0.3267], ["H", 0.5, 0.8333, 0.3267], ["H", 0.6667, 0.6667, 0.3267], ["H", 0.6667, 0.1667, 0.3267], ["H", 0.8333, 0.5, 0.3267], ["H", 0.0, 0.8333, 0.3267], ["H", 1.0, 0.3333, 0.3267], ["Ga", 0.0035, 0.5061, 0.9992], ["Ga", 0.1674, 0.8378, 0.9992], ["Ga", 0.0029, 0.0003, 0.0037], ["Ga", 0.1682, 0.3388, 0.9996], ["Ga", 0.3364, 0.6725, 0.0023], ["Ga", 0.3326, 0.168, 0.001], ["Ga", 0.5022, 0.5046, 0.999], ["Ga", 0.6761, 0.8403, 0.9985], ["Ga", 0.5026, 0.001, 0.002], ["Ga", 0.6671, 0.3358, 0.0003], ["Ga", 0.8379, 0.6696, 0.9982], ["Ga", 0.8412, 0.1728, 0.0022], ["N", 0.1695, 0.6731, 0.0131], ["N", 0.3348, 0.0017, 0.0135], ["N", 0.1694, 0.1731, 0.0134], ["N", 0.3363, 0.5035, 0.0134], ["N", 0.5082, 0.8373, 0.0129], ["N", 0.5, 0.3371, 0.0126], ["N", 0.6706, 0.6704, 0.0113], ["N", 0.8365, 0.0036, 0.0145], ["N", 0.6708, 0.1701, 0.013], ["N", 0.8331, 0.5006, 0.0125], ["N", 0.0008, 0.8322, 0.0142], ["N", 0.0055, 0.3423, 0.0135], ["Ga", 0.1666, 0.6676, 0.0529], ["Ga", 0.3326, 0.9994, 0.0531], ["Ga", 0.1675, 0.1684, 0.0533], ["Ga", 0.3339, 0.4999, 0.053], ["Ga", 0.5019, 0.8338, 0.053], ["Ga", 0.5001, 0.3343, 0.0527], ["Ga", 0.6676, 0.6674, 0.052], ["Ga", 0.833, 0.9998, 0.0536], ["Ga", 0.6675, 0.1676, 0.0531], ["Ga", 0.8336, 0.5004, 0.0524], ["Ga", 1.0, 0.832, 0.0533], ["Ga", 0.0016, 0.3354, 0.0531], ["N", 0.0, 0.5, 0.0661], ["N", 0.1667, 0.8333, 0.0661], ["N", 0.0, 0.0, 0.0661], ["N", 0.1667, 0.3333, 0.0661], ["N", 0.3333, 0.6667, 0.0661], ["N", 0.3333, 0.1667, 0.0661], ["N", 0.5, 0.5, 0.0661], ["N", 0.6667, 0.8333, 0.0661], ["N", 0.5, 0.0, 0.0661], ["N", 0.6667, 0.3333, 0.0661], ["N", 0.8333, 0.6667, 0.0661], ["N", 0.8333, 0.1667, 0.0661], ["Ga", 0.0, 0.5, 0.106], ["Ga", 0.1667, 0.8333, 0.106], ["Ga", 0.0, 0.0, 0.106], ["Ga", 0.1667, 0.3333, 0.106], ["Ga", 0.3333, 0.6667, 0.106], ["Ga", 0.3333, 0.1667, 0.106], ["Ga", 0.5, 0.5, 0.106], ["Ga", 0.6667, 0.8333, 0.106], ["Ga", 0.5, 0.0, 0.106], ["Ga", 0.6667, 0.3333, 0.106], ["Ga", 0.8333, 0.6667, 0.106], ["Ga", 0.8333, 0.1667, 0.106], ["N", 0.1667, 0.6667, 0.1191], ["N", 0.3333, 1.0, 0.1191], ["N", 0.1667, 0.1667, 0.1191], ["N", 0.3333, 0.5, 0.1191], ["N", 0.5, 0.8333, 0.1191], ["N", 0.5, 0.3333, 0.1191], ["N", 0.6667, 0.6667, 0.1191], ["N", 0.8333, 1.0, 0.1191], ["N", 0.6667, 0.1667, 0.1191], ["N", 0.8333, 0.5, 0.1191], ["N", 0.0, 0.8333, 0.1191], ["N", 1.0, 0.3333, 0.1191], ["Ga", 0.1667, 0.6667, 0.159], ["Ga", 0.3333, 1.0, 0.159], ["Ga", 0.1667, 0.1667, 0.159], ["Ga", 0.3333, 0.5, 0.159], ["Ga", 0.5, 0.8333, 0.159], ["Ga", 0.5, 0.3333, 0.159], ["Ga", 0.6667, 0.6667, 0.159], ["Ga", 0.8333, 1.0, 0.159], ["Ga", 0.6667, 0.1667, 0.159], ["Ga", 0.8333, 0.5, 0.159], ["Ga", 0.0, 0.8333, 0.159], ["Ga", 1.0, 0.3333, 0.159], ["N", 0.0, 0.5, 0.1721], ["N", 0.1667, 0.8333, 0.1721], ["N", 0.0, 0.0, 0.1721], ["N", 0.1667, 0.3333, 0.1721], ["N", 0.3333, 0.6667, 0.1721], ["N", 0.3333, 0.1667, 0.1721], ["N", 0.5, 0.5, 0.1721], ["N", 0.6667, 0.8333, 0.1721], ["N", 0.5, 0.0, 0.1721], ["N", 0.6667, 0.3333, 0.1721], ["N", 0.8333, 0.6667, 0.1721], ["N", 0.8333, 0.1667, 0.1721], ["Ga", 0.0, 0.5, 0.212], ["Ga", 0.1667, 0.8333, 0.212], ["Ga", 0.0, 0.0, 0.212], ["Ga", 0.1667, 0.3333, 0.212], ["Ga", 0.3333, 0.6667, 0.212], ["Ga", 0.3333, 0.1667, 0.212], ["Ga", 0.5, 0.5, 0.212], ["Ga", 0.6667, 0.8333, 0.212], ["Ga", 0.5, 0.0, 0.212], ["Ga", 0.6667, 0.3333, 0.212], ["Ga", 0.8333, 0.6667, 0.212], ["Ga", 0.8333, 0.1667, 0.212], ["N", 0.1667, 0.6667, 0.2251], ["N", 0.3333, 1.0, 0.2251], ["N", 0.1667, 0.1667, 0.2251], ["N", 0.3333, 0.5, 0.2251], ["N", 0.5, 0.8333, 0.2251], ["N", 0.5, 0.3333, 0.2251], ["N", 0.6667, 0.6667, 0.2251], ["N", 0.8333, 1.0, 0.2251], ["N", 0.6667, 0.1667, 0.2251], ["N", 0.8333, 0.5, 0.2251], ["N", 0.0, 0.8333, 0.2251], ["N", 1.0, 0.3333, 0.2251], ["H", 0.3333, 1.0, 0.2459], ["H", 0.1667, 0.1667, 0.2459], ["H", 0.3333, 0.5, 0.2459], ["H", 0.5, 0.8333, 0.2459], ["H", 0.6667, 0.6667, 0.2459], ["H", 0.6667, 0.1667, 0.2459], ["H", 0.8333, 0.5, 0.2459], ["H", 0.0, 0.8333, 0.2459], ["H", 1.0, 0.3333, 0.2459], ["O", 0.0466, 0.5548, 0.6559], ["O", 0.0306, 0.0693, 0.9203], ["Ta", 0.3122, 0.9861, 0.6313], ["O", 0.7095, 0.1676, 0.8037], ["Ta", 0.3379, 0.5288, 0.946], ["O", 0.2026, 0.8053, 0.8699], ["O", 0.496, 0.1407, 0.6523], ["Sc", 0.9505, 0.3231, 0.6882], ["O", 0.4893, 0.3556, 0.7507], ["O", 0.7937, 0.1638, 0.8621], ["Ta", 0.49, 0.1469, 0.9454], ["O", 0.37, 0.779, 0.7106], ["O", 0.8342, 0.3642, 0.7178], ["O", 0.1652, 0.3489, 0.6116], ["Ta", 0.3522, 0.4711, 0.6775], ["O", 0.4206, 0.5409, 0.7131], ["O", 0.2941, 0.0191, 0.7087], ["O", 0.217, 0.043, 0.6563], ["O", 0.6824, 0.8904, 0.8749], ["Sc", 0.4756, 0.7862, 0.6413], ["Ta", 0.8652, 0.9714, 0.6886], ["O", 0.8919, 0.1812, 0.9658], ["O", 0.7944, 0.4121, 0.8462], ["O", 0.4862, 0.5165, 0.9608], ["Ta", 0.6455, 0.0386, 0.887], ["O", 0.5247, 0.3329, 0.8808], ["Sc", 0.8251, 0.9829, 0.6273], ["O", 0.7289, 0.8836, 0.9616], ["O", 0.195, 0.1112, 0.7494], ["Ta", 0.1566, 0.5022, 0.6328], ["O", 0.5186, 0.0733, 0.8619], ["O", 0.8608, 0.6665, 0.9614], ["O", 0.5947, 0.903, 0.7556], ["O", 0.0501, 0.7492, 0.8204], ["Ta", 0.1358, 0.9355, 0.7286], ["O", 0.1904, 0.3719, 0.9617], ["O", 0.1475, 0.8503, 0.9617], ["Ta", 0.4208, 0.143, 0.8811], ["O", 0.0978, 0.8345, 0.7636], ["O", 0.6875, 0.8547, 0.702], ["Ta", 0.6615, 0.155, 0.6355], ["O", 0.0073, 0.3615, 0.8166], ["O", 0.1458, 0.3695, 0.6633], ["O", 0.5655, 0.3021, 0.7016], ["Ta", 0.1345, 0.9888, 0.9373], ["O", 0.3374, 0.5776, 0.9084], ["Sc", 0.7336, 0.4698, 0.8801], ["O", 0.3239, 0.1408, 0.9629], ["O", 0.2124, 0.379, 0.7599], ["Ta", 0.2012, 0.8294, 0.7933], ["O", 0.6475, 0.8057, 0.6113], ["Ta", 0.9778, 0.5501, 0.732], ["O", 0.163, 0.6776, 0.9174], ["Ta", 0.4338, 0.7089, 0.8214], ["O", 0.4876, 0.0103, 0.6095], ["O", 0.8947, 0.1378, 0.7043], ["O", 0.3313, 0.8534, 0.6543], ["Ta", 0.8725, 0.0393, 0.944], ["O", 0.1815, 0.8456, 0.6087], ["O", 0.5812, 0.1571, 0.9104], ["Sc", 0.5165, 0.7563, 0.7234], ["O", 0.0358, 0.8313, 0.9166], ["O", 0.6233, 0.3038, 0.9629], ["O", 0.2748, 0.2824, 0.7035], ["Ta", 0.7521, 0.7934, 0.8562], ["O", 0.3511, 0.6777, 0.8559], ["O", 0.5228, 0.6238, 0.6592], ["O", 0.7972, 0.5324, 0.7435], ["O", 0.3058, 0.142, 0.6094], ["Ta", 0.5673, 0.0196, 0.7772], ["O", 0.013, 0.5337, 0.9625], ["Ta", 0.1298, 0.8904, 0.8481], ["O", 0.3223, 0.076, 0.9164], ["O", 0.4634, 0.8807, 0.9011], ["O", 0.699, 0.3208, 0.6111], ["O", 0.013, 0.0013, 0.9663], ["O", 0.5257, 0.8977, 0.8096], ["O", 0.9489, 0.8877, 0.8514], ["O", 0.8077, 0.2938, 0.6573], ["Sc", 0.1591, 0.1769, 0.6354], ["O", 0.7899, 0.1324, 0.6086], ["Sc", 0.2158, 0.712, 0.6864], ["O", 0.8002, 0.8272, 0.6551], ["Sc", 0.3868, 0.1892, 0.6806], ["O", 0.3156, 0.6508, 0.6119], ["O", 0.0527, 0.5397, 0.7646], ["Ta", 0.6831, 0.6407, 0.6368], ["O", 0.3761, 0.9547, 0.7741], ["O", 0.4965, 0.0086, 0.9638], ["O", 0.9875, 0.9344, 0.7097], ["O", 0.3689, 0.3356, 0.6568], ["Sc", 0.163, 0.4774, 0.7888], ["Ta", 0.8287, 0.2788, 0.8308], ["O", 0.6228, 0.7274, 0.828], ["O", 0.0743, 0.7367, 0.7146], ["Ta", 0.6515, 0.3446, 0.7345], ["Ta", 0.3031, 0.303, 0.7413], ["O", 0.8597, 0.5248, 0.9113], ["O", 0.8351, 0.6486, 0.6113], ["O", 0.0076, 0.0356, 0.6084], ["O", 0.6492, 0.9868, 0.6503], ["O", 0.7666, 0.0692, 0.9162], ["O", 0.6208, 0.1862, 0.7546], ["O", 0.09, 0.5092, 0.7077], ["O", 0.2583, 0.6964, 0.8016], ["O", 0.2621, 0.9792, 0.819], ["O", 0.5484, 0.5202, 0.6106], ["Ta", 0.9848, 0.647, 0.9376], ["Ta", 0.3003, 0.7201, 0.892], ["O", 0.7198, 0.6412, 0.8753], ["O", 0.0107, 0.4859, 0.6079], ["O", 0.2471, 0.0794, 0.8644], ["O", 0.9657, 0.0918, 0.6571], ["O", 0.3479, 0.676, 0.9645], ["Sc", 0.8565, 0.4898, 0.6347], ["O", 0.3605, 0.5411, 0.8038], ["O", 0.3058, 0.6153, 0.6624], ["O", 0.7303, 0.5322, 0.6574]]}, "structure_after_r2scan": {"lattice_angstrom": [[9.567, 5.524, 0.0], [-9.567, 5.524, 0.0], [0.0, 0.0, 49.004]], "sites_fractional": [["Ga", 0.9986, 0.4973, 0.5706], ["Ga", 0.1649, 0.8328, 0.5714], ["Ga", 0.0018, 0.0028, 0.5715], ["Ga", 0.1647, 0.3338, 0.5731], ["Ga", 0.3296, 0.6642, 0.5732], ["Ga", 0.3309, 0.1653, 0.5722], ["Ga", 0.5039, 0.5007, 0.5745], ["Ga", 0.6597, 0.8254, 0.5729], ["Ga", 0.4966, 0.0004, 0.5715], ["Ga", 0.6671, 0.3313, 0.5736], ["Ga", 0.8328, 0.6656, 0.5735], ["Ga", 0.8271, 0.1629, 0.5718], ["N", 0.1658, 0.6655, 0.5592], ["N", 0.3311, 0.9995, 0.5583], ["N", 0.1676, 0.171, 0.5589], ["N", 0.3348, 0.4998, 0.5607], ["N", 0.4956, 0.831, 0.5603], ["N", 0.5008, 0.3328, 0.5607], ["N", 0.6675, 0.6654, 0.5593], ["N", 0.8279, 0.995, 0.5597], ["N", 0.6632, 0.1655, 0.5587], ["N", 0.8321, 0.4989, 0.5597], ["N", 0.9979, 0.8328, 0.5597], ["N", 0.9968, 0.3286, 0.5593], ["Ga", 0.1672, 0.667, 0.5194], ["Ga", 0.3332, 0.0003, 0.5192], ["Ga", 0.1672, 0.1678, 0.5195], ["Ga", 0.3341, 0.4999, 0.5204], ["Ga", 0.4995, 0.833, 0.5199], ["Ga", 0.5005, 0.3336, 0.5204], ["Ga", 0.667, 0.6665, 0.5199], ["Ga", 0.8322, 0.9989, 0.5199], ["Ga", 0.6662, 0.167, 0.5194], ["Ga", 0.8326, 0.4999, 0.5198], ["Ga", 0.9992, 0.8329, 0.5198], ["Ga", 0.9998, 0.3322, 0.5195], ["N", 0.0, 0.5, 0.5065], ["N", 0.1667, 0.8333, 0.5065], ["N", 0.0, 0.0, 0.5065], ["N", 0.1667, 0.3333, 0.5065], ["N", 0.3333, 0.6667, 0.5065], ["N", 0.3333, 0.1667, 0.5065], ["N", 0.5, 0.5, 0.5065], ["N", 0.6667, 0.8333, 0.5065], ["N", 0.5, 0.0, 0.5065], ["N", 0.6667, 0.3333, 0.5065], ["N", 0.8333, 0.6667, 0.5065], ["N", 0.8333, 0.1667, 0.5065], ["Ga", 0.0, 0.5, 0.4666], ["Ga", 0.1667, 0.8333, 0.4666], ["Ga", 0.0, 0.0, 0.4666], ["Ga", 0.1667, 0.3333, 0.4666], ["Ga", 0.3333, 0.6667, 0.4666], ["Ga", 0.3333, 0.1667, 0.4666], ["Ga", 0.5, 0.5, 0.4666], ["Ga", 0.6667, 0.8333, 0.4666], ["Ga", 0.5, 0.0, 0.4666], ["Ga", 0.6667, 0.3333, 0.4666], ["Ga", 0.8333, 0.6667, 0.4666], ["Ga", 0.8333, 0.1667, 0.4666], ["N", 0.1667, 0.6667, 0.4535], ["N", 0.3333, 1.0, 0.4535], ["N", 0.1667, 0.1667, 0.4535], ["N", 0.3333, 0.5, 0.4535], ["N", 0.5, 0.8333, 0.4535], ["N", 0.5, 0.3333, 0.4535], ["N", 0.6667, 0.6667, 0.4535], ["N", 0.8333, 1.0, 0.4535], ["N", 0.6667, 0.1667, 0.4535], ["N", 0.8333, 0.5, 0.4535], ["N", 0.0, 0.8333, 0.4535], ["N", 1.0, 0.3333, 0.4535], ["Ga", 0.1667, 0.6667, 0.4136], ["Ga", 0.3333, 1.0, 0.4136], ["Ga", 0.1667, 0.1667, 0.4136], ["Ga", 0.3333, 0.5, 0.4136], ["Ga", 0.5, 0.8333, 0.4136], ["Ga", 0.5, 0.3333, 0.4136], ["Ga", 0.6667, 0.6667, 0.4136], ["Ga", 0.8333, 1.0, 0.4136], ["Ga", 0.6667, 0.1667, 0.4136], ["Ga", 0.8333, 0.5, 0.4136], ["Ga", 0.0, 0.8333, 0.4136], ["Ga", 1.0, 0.3333, 0.4136], ["N", 0.0, 0.5, 0.4005], ["N", 0.1667, 0.8333, 0.4005], ["N", 0.0, 0.0, 0.4005], ["N", 0.1667, 0.3333, 0.4005], ["N", 0.3333, 0.6667, 0.4005], ["N", 0.3333, 0.1667, 0.4005], ["N", 0.5, 0.5, 0.4005], ["N", 0.6667, 0.8333, 0.4005], ["N", 0.5, 0.0, 0.4005], ["N", 0.6667, 0.3333, 0.4005], ["N", 0.8333, 0.6667, 0.4005], ["N", 0.8333, 0.1667, 0.4005], ["Ga", 0.0, 0.5, 0.3606], ["Ga", 0.1667, 0.8333, 0.3606], ["Ga", 0.0, 0.0, 0.3606], ["Ga", 0.1667, 0.3333, 0.3606], ["Ga", 0.3333, 0.6667, 0.3606], ["Ga", 0.3333, 0.1667, 0.3606], ["Ga", 0.5, 0.5, 0.3606], ["Ga", 0.6667, 0.8333, 0.3606], ["Ga", 0.5, 0.0, 0.3606], ["Ga", 0.6667, 0.3333, 0.3606], ["Ga", 0.8333, 0.6667, 0.3606], ["Ga", 0.8333, 0.1667, 0.3606], ["N", 0.1667, 0.6667, 0.3475], ["N", 0.3333, 1.0, 0.3475], ["N", 0.1667, 0.1667, 0.3475], ["N", 0.3333, 0.5, 0.3475], ["N", 0.5, 0.8333, 0.3475], ["N", 0.5, 0.3333, 0.3475], ["N", 0.6667, 0.6667, 0.3475], ["N", 0.8333, 1.0, 0.3475], ["N", 0.6667, 0.1667, 0.3475], ["N", 0.8333, 0.5, 0.3475], ["N", 0.0, 0.8333, 0.3475], ["N", 1.0, 0.3333, 0.3475], ["H", 0.3333, 1.0, 0.3267], ["H", 0.1667, 0.1667, 0.3267], ["H", 0.3333, 0.5, 0.3267], ["H", 0.5, 0.8333, 0.3267], ["H", 0.6667, 0.6667, 0.3267], ["H", 0.6667, 0.1667, 0.3267], ["H", 0.8333, 0.5, 0.3267], ["H", 0.0, 0.8333, 0.3267], ["H", 1.0, 0.3333, 0.3267], ["Ga", 0.0018, 0.5033, 0.9989], ["Ga", 0.1657, 0.8354, 0.999], ["Ga", 0.0013, 0.9977, 0.0035], ["Ga", 0.167, 0.3359, 0.9998], ["Ga", 0.3349, 0.6704, 0.0021], ["Ga", 0.3315, 0.1658, 0.0003], ["Ga", 0.5015, 0.5027, 0.9989], ["Ga", 0.6746, 0.8379, 0.9986], ["Ga", 0.5011, 0.999, 0.0016], ["Ga", 0.6652, 0.3329, 0.9995], ["Ga", 0.8367, 0.6669, 0.998], ["Ga", 0.8401, 0.1704, 0.0018], ["N", 0.1678, 0.6707, 0.0129], ["N", 0.3338, 1.0, 0.0134], ["N", 0.1685, 0.1703, 0.0132], ["N", 0.3354, 0.5017, 0.0134], ["N", 0.5067, 0.8354, 0.0128], ["N", 0.4989, 0.3348, 0.0123], ["N", 0.6698, 0.6684, 0.0114], ["N", 0.8356, 0.0018, 0.0145], ["N", 0.6698, 0.168, 0.0127], ["N", 0.8315, 0.4978, 0.0123], ["N", 0.9995, 0.8298, 0.0141], ["N", 0.0043, 0.3397, 0.0133], ["Ga", 0.1662, 0.6674, 0.0527], ["Ga", 0.3325, 0.9994, 0.053], ["Ga", 0.1675, 0.168, 0.0532], ["Ga", 0.3338, 0.4997, 0.053], ["Ga", 0.5017, 0.8337, 0.053], ["Ga", 0.4999, 0.334, 0.0525], ["Ga", 0.6676, 0.667, 0.052], ["Ga", 0.8329, 0.9997, 0.0536], ["Ga", 0.6673, 0.1674, 0.0529], ["Ga", 0.8332, 0.5, 0.0523], ["Ga", 0.9997, 0.8316, 0.0533], ["Ga", 0.0013, 0.3351, 0.053], ["N", 0.0, 0.5, 0.0661], ["N", 0.1667, 0.8333, 0.0661], ["N", 0.0, 0.0, 0.0661], ["N", 0.1667, 0.3333, 0.0661], ["N", 0.3333, 0.6667, 0.0661], ["N", 0.3333, 0.1667, 0.0661], ["N", 0.5, 0.5, 0.0661], ["N", 0.6667, 0.8333, 0.0661], ["N", 0.5, 0.0, 0.0661], ["N", 0.6667, 0.3333, 0.0661], ["N", 0.8333, 0.6667, 0.0661], ["N", 0.8333, 0.1667, 0.0661], ["Ga", 0.0, 0.5, 0.106], ["Ga", 0.1667, 0.8333, 0.106], ["Ga", 0.0, 0.0, 0.106], ["Ga", 0.1667, 0.3333, 0.106], ["Ga", 0.3333, 0.6667, 0.106], ["Ga", 0.3333, 0.1667, 0.106], ["Ga", 0.5, 0.5, 0.106], ["Ga", 0.6667, 0.8333, 0.106], ["Ga", 0.5, 0.0, 0.106], ["Ga", 0.6667, 0.3333, 0.106], ["Ga", 0.8333, 0.6667, 0.106], ["Ga", 0.8333, 0.1667, 0.106], ["N", 0.1667, 0.6667, 0.1191], ["N", 0.3333, 1.0, 0.1191], ["N", 0.1667, 0.1667, 0.1191], ["N", 0.3333, 0.5, 0.1191], ["N", 0.5, 0.8333, 0.1191], ["N", 0.5, 0.3333, 0.1191], ["N", 0.6667, 0.6667, 0.1191], ["N", 0.8333, 1.0, 0.1191], ["N", 0.6667, 0.1667, 0.1191], ["N", 0.8333, 0.5, 0.1191], ["N", 0.0, 0.8333, 0.1191], ["N", 1.0, 0.3333, 0.1191], ["Ga", 0.1667, 0.6667, 0.159], ["Ga", 0.3333, 1.0, 0.159], ["Ga", 0.1667, 0.1667, 0.159], ["Ga", 0.3333, 0.5, 0.159], ["Ga", 0.5, 0.8333, 0.159], ["Ga", 0.5, 0.3333, 0.159], ["Ga", 0.6667, 0.6667, 0.159], ["Ga", 0.8333, 1.0, 0.159], ["Ga", 0.6667, 0.1667, 0.159], ["Ga", 0.8333, 0.5, 0.159], ["Ga", 0.0, 0.8333, 0.159], ["Ga", 1.0, 0.3333, 0.159], ["N", 0.0, 0.5, 0.1721], ["N", 0.1667, 0.8333, 0.1721], ["N", 0.0, 0.0, 0.1721], ["N", 0.1667, 0.3333, 0.1721], ["N", 0.3333, 0.6667, 0.1721], ["N", 0.3333, 0.1667, 0.1721], ["N", 0.5, 0.5, 0.1721], ["N", 0.6667, 0.8333, 0.1721], ["N", 0.5, 0.0, 0.1721], ["N", 0.6667, 0.3333, 0.1721], ["N", 0.8333, 0.6667, 0.1721], ["N", 0.8333, 0.1667, 0.1721], ["Ga", 0.0, 0.5, 0.212], ["Ga", 0.1667, 0.8333, 0.212], ["Ga", 0.0, 0.0, 0.212], ["Ga", 0.1667, 0.3333, 0.212], ["Ga", 0.3333, 0.6667, 0.212], ["Ga", 0.3333, 0.1667, 0.212], ["Ga", 0.5, 0.5, 0.212], ["Ga", 0.6667, 0.8333, 0.212], ["Ga", 0.5, 0.0, 0.212], ["Ga", 0.6667, 0.3333, 0.212], ["Ga", 0.8333, 0.6667, 0.212], ["Ga", 0.8333, 0.1667, 0.212], ["N", 0.1667, 0.6667, 0.2251], ["N", 0.3333, 1.0, 0.2251], ["N", 0.1667, 0.1667, 0.2251], ["N", 0.3333, 0.5, 0.2251], ["N", 0.5, 0.8333, 0.2251], ["N", 0.5, 0.3333, 0.2251], ["N", 0.6667, 0.6667, 0.2251], ["N", 0.8333, 1.0, 0.2251], ["N", 0.6667, 0.1667, 0.2251], ["N", 0.8333, 0.5, 0.2251], ["N", 0.0, 0.8333, 0.2251], ["N", 1.0, 0.3333, 0.2251], ["H", 0.3333, 1.0, 0.2459], ["H", 0.1667, 0.1667, 0.2459], ["H", 0.3333, 0.5, 0.2459], ["H", 0.5, 0.8333, 0.2459], ["H", 0.6667, 0.6667, 0.2459], ["H", 0.6667, 0.1667, 0.2459], ["H", 0.8333, 0.5, 0.2459], ["H", 0.0, 0.8333, 0.2459], ["H", 1.0, 0.3333, 0.2459], ["O", 0.0373, 0.5433, 0.6576], ["O", 0.024, 0.0598, 0.9201], ["Ta", 0.3105, 0.9877, 0.631], ["O", 0.6938, 0.1589, 0.8044], ["Ta", 0.3333, 0.5205, 0.9463], ["O", 0.1933, 0.7762, 0.8674], ["O", 0.4929, 0.1417, 0.6521], ["Sc", 0.9485, 0.3431, 0.6881], ["O", 0.4983, 0.3801, 0.7515], ["O", 0.788, 0.1588, 0.8619], ["Ta", 0.4841, 0.138, 0.9447], ["O", 0.3699, 0.7804, 0.7101], ["O", 0.8332, 0.3805, 0.7181], ["O", 0.1606, 0.3511, 0.6117], ["Ta", 0.346, 0.4658, 0.6767], ["O", 0.4109, 0.5332, 0.7149], ["O", 0.2891, 0.0164, 0.7075], ["O", 0.2148, 0.0443, 0.6559], ["O", 0.6803, 0.8834, 0.8727], ["Sc", 0.4705, 0.7871, 0.6419], ["Ta", 0.8609, 0.9825, 0.6881], ["O", 0.8859, 0.1742, 0.9652], ["O", 0.7776, 0.4017, 0.846], ["O", 0.4844, 0.5118, 0.9608], ["Ta", 0.6405, 0.0256, 0.8859], ["O", 0.5061, 0.3132, 0.8787], ["Sc", 0.8225, 0.9824, 0.6268], ["O", 0.7234, 0.876, 0.9618], ["O", 0.2115, 0.1431, 0.7464], ["Ta", 0.1546, 0.5031, 0.6328], ["O", 0.5097, 0.0545, 0.8612], ["O", 0.8556, 0.6583, 0.9612], ["O", 0.6004, 0.9108, 0.7541], ["O", 0.0347, 0.717, 0.8176], ["Ta", 0.1396, 0.9655, 0.7292], ["O", 0.1867, 0.3627, 0.962], ["O", 0.1445, 0.8444, 0.9617], ["Ta", 0.4091, 0.1231, 0.8801], ["O", 0.0952, 0.8548, 0.7623], ["O", 0.6836, 0.8575, 0.7014], ["Ta", 0.6589, 0.1555, 0.6353], ["O", 0.9944, 0.3598, 0.815], ["O", 0.1431, 0.3711, 0.6638], ["O", 0.5589, 0.3024, 0.7034], ["Ta", 0.1272, 0.9787, 0.937], ["O", 0.3284, 0.5625, 0.9088], ["Sc", 0.7156, 0.4517, 0.8804], ["O", 0.3201, 0.1362, 0.9623], ["O", 0.2138, 0.3986, 0.7583], ["Ta", 0.177, 0.7937, 0.7893], ["O", 0.6453, 0.806, 0.6111], ["Ta", 0.9787, 0.5716, 0.733], ["O", 0.1557, 0.669, 0.9171], ["Ta", 0.4318, 0.695, 0.8216], ["O", 0.4854, 0.0108, 0.6094], ["O", 0.8846, 0.1491, 0.7019], ["O", 0.3282, 0.8531, 0.6541], ["Ta", 0.8661, 0.0308, 0.9438], ["O", 0.1797, 0.8475, 0.6085], ["O", 0.5717, 0.1456, 0.9093], ["Sc", 0.5165, 0.7601, 0.7233], ["O", 0.0248, 0.8194, 0.9168], ["O", 0.6173, 0.2946, 0.9624], ["O", 0.2791, 0.2878, 0.7016], ["Ta", 0.7456, 0.7759, 0.8554], ["O", 0.36, 0.6673, 0.8569], ["O", 0.5181, 0.6214, 0.66], ["O", 0.7976, 0.5358, 0.7469], ["O", 0.3051, 0.1424, 0.6091], ["Ta", 0.5552, 0.0086, 0.7772], ["O", 0.0064, 0.5234, 0.962], ["Ta", 0.1201, 0.8615, 0.8452], ["O", 0.3134, 0.0616, 0.916], ["O", 0.4564, 0.8674, 0.9007], ["O", 0.6965, 0.3212, 0.6108], ["O", 0.0066, 0.9929, 0.9662], ["O", 0.5282, 0.8826, 0.808], ["O", 0.9398, 0.8602, 0.8488], ["O", 0.8009, 0.2948, 0.6573], ["Sc", 0.1561, 0.1744, 0.6348], ["O", 0.7879, 0.1333, 0.6086], ["Sc", 0.2118, 0.7172, 0.6872], ["O", 0.7939, 0.8279, 0.655], ["Sc", 0.3851, 0.1898, 0.6805], ["O", 0.3132, 0.6515, 0.612], ["O", 0.0794, 0.5968, 0.7665], ["Ta", 0.6794, 0.6424, 0.6369], ["O", 0.3622, 0.9213, 0.7725], ["O", 0.4908, 0.0008, 0.9635], ["O", 0.988, 0.9553, 0.7097], ["O", 0.3631, 0.3357, 0.655], ["Sc", 0.1633, 0.4807, 0.7897], ["Ta", 0.8177, 0.2729, 0.8305], ["O", 0.6221, 0.7104, 0.8266], ["O", 0.0625, 0.7427, 0.7136], ["Ta", 0.6501, 0.3468, 0.7359], ["Ta", 0.323, 0.3452, 0.7389], ["O", 0.8496, 0.5123, 0.9111], ["O", 0.8304, 0.6496, 0.6113], ["O", 0.005, 0.0359, 0.6079], ["O", 0.6467, 0.9877, 0.6505], ["O", 0.7565, 0.0544, 0.9161], ["O", 0.6061, 0.1839, 0.7555], ["O", 0.089, 0.5203, 0.7103], ["O", 0.2627, 0.6877, 0.8041], ["O", 0.2439, 0.9468, 0.8158], ["O", 0.5441, 0.5229, 0.6107], ["Ta", 0.9765, 0.6352, 0.9369], ["Ta", 0.2946, 0.7056, 0.8918], ["O", 0.7054, 0.6241, 0.8757], ["O", 0.0109, 0.4931, 0.6082], ["O", 0.2367, 0.0494, 0.8625], ["O", 0.966, 0.0914, 0.6563], ["O", 0.3417, 0.6681, 0.9645], ["Sc", 0.8512, 0.4896, 0.6347], ["O", 0.3524, 0.523, 0.8051], ["O", 0.3005, 0.6152, 0.6627], ["O", 0.7265, 0.5326, 0.6573]]}, "definitions": "The barrier for holes is the channel's valence edge less the insulator's, and that for electrons is the insulator's conduction edge less the channel's. By our own rule, the glass's valence edge passes over one filled level for every 20 anions, which in oxides usually puts it 0.2 to 0.7 eV under the highest, and with nitrogen can put it further. Its conduction edge passes over up to as many empty levels that are spread over fewer than ten atoms.", "run_times": ["r²SCAN and HSE06 on the channel's crystal (4 atoms): 11 s on 16 vCPUs (Intel Xeon).", "melt, quench and vibrations of the glass with PET-MAD, 6 runs (96 atoms): 1,505 to 1,688 s each on 4 vCPUs (AMD EPYC).", "r²SCAN relaxation of the glass in the DFT code, 6 runs (96 atoms): 323 to 549 s each on 16 vCPUs (Intel Xeon).", "levels of the glass in the DFT code, once with HSE06 and twice with dielectric-dependent PBE0, 6 runs (96 atoms): 288 to 812 s each on 16 vCPUs (Intel Xeon).", "melt and quench of the insulator on the channel with PET-MAD, 10 runs (286 atoms): 1,160 to 1,697 s each on 16 vCPUs (AMD EPYC).", "r²SCAN relaxation of the stack in the DFT code, 10 runs (376 atoms): 507 to 1,589 s each on 16 vCPUs (Intel Xeon)."]}